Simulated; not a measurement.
{"formula": "La2SiO4Se", "space_group": "Pbcm", "property": "vacancy", "of": {"defect": "La vacancy", "charge": 0}, "method": {"name": "r²SCAN supercell, relaxed in a fixed cell", "program": "dft", "known_error": "In 25 pure metals the vacancy's energy was 0.3 eV from the measured one on average and up to 1.1 eV off, and five vacancies other than O's in compounds with a gap were 0.2 to 1.1 eV too low; no alloy or metallic compound was checked, and of magnetic compounds only two oxides, whose O vacancies were 0.3 and 0.9 eV too high."}, "notes": ["Only the neutral defect was calculated, though in a crystal with a gap a charged one may cost less.", "An element's sites are numbered in the order in which the structure lists them.", "The remaining notes are on the crystal's structure and ground state.", "The gap in r²SCAN is typically 20 to 30% too narrow, by our tests."], "values": {"formation_energy_with_its_atom_put_in_its_element_eV": null, "element_as": null, "change_of_net_moment_muB": null}, "structure": {"cell": {"a": 6.303, "b": 7.346, "c": 11.221}, "sites": [["La", "4c", 0.1067, 0.25, 0], ["La", "4d", 0.3754, 0.5381, 0.25], ["Si", "4c", 0.6114, 0.25, 0], ["O", "8e", 0.2341, 0.5789, 0.0325], ["O", "8e", 0.4529, 0.2313, 0.6154], ["Se", "4d", 0.0803, 0.8989, 0.25]], "relaxed_in": "r²SCAN", "starting_structure": "a calculated one from the Materials Project"}, "ground_state": {"method": "r²SCAN", "program": "dft", "energy_above_hull_meV_per_atom": 0, "magnetic_order": "none"}, "notes_on_the_results": {"notes": ["Its energy isn't settled. Of the 96 atoms over 5.1 Å away, it moves 2 by more than the 0.5 Å that is allowed. The largest such move is Se's 0.84 Å, so the supercell may be too small for it, or the crystal unstable. In a supercell of 128 atoms that repeats every 13.4 Å, the calculation gave 8.22 eV for the vacancy on La2, against double hcp La (space group P6_3/mmc). A lone vacancy's energy in this crystal may be very different, so nothing here counts as a value. A learned potential (PET-OMat) gave DFT its first guess. 16 further starting structures for DFT had a new bond between two of the vacancy's anions, or one anion moved into the empty site. One of the first kind gave the lowest form, though those anions moved apart again."]}, "run_times": {"this_property": ["The learned potential PET-OMat, relaxations of a supercell with a vacancy (127 atoms, 2 defect positions): 6.1 min on 16 vCPUs (AMD EPYC).", "r²SCAN relaxation in a fixed cell, 27 runs (4 k-points): from 38 s (127 atoms, 7 steps) to 7.9 min (127 atoms, 25 steps) on 16 vCPUs, summing to 77 min.", "r²SCAN single point, 48 runs (127 atoms): from 25 s (2×2×2 k-mesh) to 2.8 min (4 k-points, spin-polarised) on 16 vCPUs, summing to 63 min.", "r²SCAN single point, 2 runs (32 atoms): 49 s (32 k-points) and 63 s (16 k-points) on 4 vCPUs.", "Together these used 39 vCPU-hours.", "Its runs, timed or not, include those on the perfect crystal, but not any shared ones behind its element's energy."]}}